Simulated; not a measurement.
{"formula": "TiW2Ru5B2", "space_group": "P4/mbm", "property": "relaxed structure and formation energy", "method": {"name": "r²SCAN", "program": "dft", "known_error": "On alloys and other crystals with few anions or none in our tests, it missed measured formation enthalpies by 0.05 eV per atom and volumes by 1.5% on average. Its competing phases and elements may have used any of our builds. Put on one zero, their energies agreed within 0.13 meV per atom in nine of ten, but about one magnetic run in fifty ended in another state."}, "notes": ["A learned potential took the relaxation's first steps, and DFT finished it. No distortion of lower symmetry was looked for, except any that an order of spins or orbitals brings, so the crystal may be unstable against one.", "The values with spin–orbit coupling rest on a further run, with no atom moved. All the others leave it out.", "The hull is built from a list of measured and predicted phases of these elements, in the same method. Most of those were relaxed by a learned potential and then loosely by DFT, which in a few left the potential's cell as it was.", "In our tests the cohesive energies of 22 transition metals missed by 0.4 eV per atom on average, and a compound carries its elements' errors in proportion.", "The states at the Fermi level are averaged over about 0.1 eV.", "A label such as Ru1 counts that element's sites, in the structure's order.", "Our list of phases has no other structure of this formula, so none was compared."], "structure": {"cell": {"a": 9.294, "c": 2.91}, "sites": [["Ti", "2a", 0, 0, 0], ["W", "4g", 0.178, 0.678, 0], ["Ru", "2c", 0, 0.5, 0.5], ["Ru", "8j", 0.0699, 0.2158, 0.5], ["B", "4g", 0.3761, 0.8761, 0]], "relaxed_in": "r²SCAN", "before_relaxation": {"source": "a calculated one from the Alexandria database", "space_group": "P4/mbm", "cell": {"a": 9.361, "c": 2.933}, "sites": [["Ti", "2a", 0, 0, 0], ["W", "4g", 0.1783, 0.6783, 0], ["Ru", "2c", 0, 0.5, 0.5], ["Ru", "8j", 0.0695, 0.2153, 0.5], ["B", "4g", 0.3758, 0.8758, 0]]}}, "values": {"formation_energy_eV_per_atom": -0.362, "energy_above_hull_meV_per_atom": 8, "cohesive_energy_eV_per_atom": 6.81, "band_gap_eV": 0.0, "states_at_fermi_level_per_eV_per_atom": 0.34, "unenhanced_sommerfeld_coefficient_mJ_per_K2_per_mol_of_atoms": 0.8, "density_g_per_cm3": 12.45, "volume_Å3_per_atom": 12.57, "magnetic_order": "none", "formation_energy_with_spin_orbit_eV_per_atom": -0.355, "band_gap_with_spin_orbit_eV": 0.0, "states_at_fermi_level_with_spin_orbit_per_eV_per_atom": 0.32, "dimensions_of_bonding": 3, "is_polar": false, "nearest_neighbours_Å": {"Ru–B": 2.14, "Ti–Ru": 2.56, "W–B": 2.6}, "neighbours": {"Ti": "8 Ru at 2.56 Å, 2 Ti at 2.91 Å and 4 W at 3.42 Å", "W": "3 B (1 at 2.60 and 2 at 2.85 Å), 10 Ru (2 at 2.76, 4 at 2.78 and 4 at 2.90 Å), 2 W at 2.91 Å and 2 Ti at 3.42 Å", "Ru1": "4 B at 2.18 Å, 6 Ru (4 at 2.72 and 2 at 2.91 Å) and 4 W at 2.76 Å", "Ru2": "2 B at 2.14 Å (86° apart), 2 Ti at 2.56 Å, 6 Ru at 2.72 to 2.98 Å and 4 W (2 at 2.78 and 2 at 2.90 Å)", "B": "6 Ru (4 at 2.14 and 2 at 2.18 Å) and 3 W (1 at 2.60 and 2 at 2.85 Å)"}, "lowest_mixture_of_other_formulas": [{"formula": "WRu3", "space_group": "P6_3/mmc", "share_of_atoms": 0.6, "formation_energy_eV_per_atom": -0.051, "structure_is_from": "the Materials Project"}, {"formula": "TiB2", "space_group": "P6/mmm", "share_of_atoms": 0.24, "formation_energy_eV_per_atom": -1.115, "structure_is_from": "the Materials Project"}, {"formula": "Ti2WRu5B2", "space_group": "P4/mbm", "share_of_atoms": 0.1, "formation_energy_eV_per_atom": -0.553, "structure_is_from": "Alexandria"}, {"formula": "W2B", "space_group": "I4/mcm", "share_of_atoms": 0.06, "formation_energy_eV_per_atom": -0.266, "structure_is_from": "the Materials Project"}], "energy_above_that_mixture_meV_per_atom": 8}, "notes_on_the_results": {"notes": ["The formation energy is relative to ω-Ti (lower in r²SCAN than its usual form), bcc W, hcp Ru and α-rhombohedral B.", "No lower state came from starting with parallel or opposed spins."]}, "run_times": {"relaxation_and_ground_state": ["The learned potential PET-MAD, first guess at the structure, which DFT may not use (20 atoms): 11 s on 4 vCPUs (Intel Xeon).", "r²SCAN single point, 6 runs (20 atoms): from 16 s (144 k-points, light settings) to 41 s (126 k-points, spin-polarised, light settings) on 4 vCPUs (Intel Xeon), summing to 2.8 min.", "r²SCAN single point, 6 runs: from 14 s (20 atoms, 352 k-points) to 40 s (40 atoms, 72 k-points, spin-polarised, light settings) on 16 vCPUs, summing to 2.4 min.", "r²SCAN relaxation (20 atoms, 144 k-points, 5 steps): 8 s on 16 vCPUs (AMD EPYC).", "r²SCAN single point with band energies (20 atoms, 162 k-points, bands at 109 k-points): 20 s on 16 vCPUs (Intel Xeon).", "r²SCAN single point with density of states (20 atoms, 108 k-points, 864-point k-mesh for the density of states): 21 s on 16 vCPUs (Intel Xeon).", "r²SCAN+SOC single point with density of states (20 atoms, 108 k-points, 864-point k-mesh for the density of states): 69 s on 16 vCPUs (Intel Xeon).", "Together these used 81 vCPU-minutes."]}}